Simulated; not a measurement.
{"film": "amorphous In–Al oxide (In:Al = 2:1)", "defect": "an oxygen vacancy", "method": "Plane-wave PAW DFT in our DFT code, at the one k-point (¼, ¼, ¼) and at the film's own fixed lattice. r²SCAN found the structures, with the middle of a smooth cutoff at 330 eV in the searches and then at 540 eV. HSE06, DD-PBE0 and HISS are single points at those structures, at 510 eV. DD-PBE0 has 1/ε∞ = 0.284 of exact exchange, by the film's calculated ε∞, and HISS is a double range-separated hybrid. An even number of electrons was relaxed without spin, and then tested for a lower magnetic state in r²SCAN, but in the hybrids only at saddles with a narrow gap. \"HSE06, relaxed\" is no single point, but has each structure converged again in HSE06. At each charge DFT relaxed starting structures about the site, and for a full shell that stayed there a learned potential proposed more. The lowest form at the site was taken, which needn't be the lowest in the cell. Where hops were searched, it then settled, step by step, into any lower minimum that it reaches with its electrons kept, either over less than 0.2 eV or, if that minimum is no hop away, by a way no higher than its lowest hop. Values are for the settled form unless they say otherwise. A vacancy lies at that O site of the perfect film which is left over when all O are matched to those by the least movement, so it can move while trapped electrons stay on some of the same metals. An ionised one often settles at another site, and its main level then includes that move. Annealing, which wasn't done, would let an ionised one find lower sites and the glass close up further about it, and so raise its levels. Where no other start held two electrons, some moved metals or an O by 1 to 3 Å to make room for them, and how fast such a form arises is unknown. A formation energy has the Fermi level at the conduction edge, counts O from ½O₂ and H from ½H₂ at rest, and has Kumagai and Oba's correction for a charge's images. A level (q/q′) is the Fermi level at which those charges tie. Levels are counted from the same method's conduction edge in the perfect cell, with its atoms at rest, so a negative one is in the gap and a positive one in the band. A hop moves an O or H by over 1.5 Å to another site, or changes what an H is bonded to. It keeps any trapped electrons at every minimum and saddle on its way, and in r²SCAN has a barrier back of at least 0.15 eV. Its barrier is r²SCAN's highest saddle over the start, with no zero-point energy or correction for images. Where it has several, those within 0.1 eV of that one were tested too, and some lower ones, as where its prefactor is large. Its rate adds the waiting time over any of them that lengthens the wait by a quarter or more in some method. An untested one may still be the slowest. A rate is along that one way, and counts no time in any minimum but the start. A hop's end may fall further. A single hop may be undone, so these aren't the activation energies of diffusion. Rates are from harmonic transition-state theory with quantum modes and no thermal expansion, times Skodje and Truhlar's tunnelling factor for a parabolic barrier. A prefactor is one saddle's rate divided by exp(−barrier/kT), so it includes the zero-point energy, which the barrier leaves out. Every method's rate has r²SCAN's prefactor, in which any other mode within 15 cm⁻¹ of zero counts as 15. A site that has no such form, as one that traps nothing, has no value. A hop is a site's lowest of its sort in r²SCAN, even where the defect would sooner ionise. A site has no value where none of that sort was converged, and may have none where its search suggests a lower one, so those that have one needn't be typical. Nor has it one in a method in which the hop is shallow, with a filled level at its start or a counted saddle over the conduction edge or within 0.3 eV of it. Two sites of a cell that give the same values, as where they lead to one form, count once. Each quantity is over the sites that have it in all the methods shown, and a method that lacks over a fifth of its sites isn't shown. Sites are grouped by the metals about the vacant site, the hydroxyl's O or the hydride, and for a level about the O that was taken out.", "film's_making": "The film is modelled by 6 cubic and periodic cells of 150 atoms, with no surface and no hydrogen of their own. They're fully oxidised (In at +3, Al at +3), so no cation dopes them, and they have no carriers. A learned potential cooled each from a melt, at 30 K/ps from 1,900 to 700 K, at no pressure. Its cations began mixed at random, and cells so small can't show whether they would separate. r²SCAN relaxed the cells to zero pressure, though a cube keeps a shear stress, mostly of 1 to 2 GPa, and aged them: it put a vacancy (neutral, and +2) or a proton at each O, or a hydride beside each metal atom, relaxed, undid that and relaxed again, and kept forms that were over 0.04 eV lower with no O–O or metal–metal bond. A wider search can still find lower ones. A sputtered or ALD film isn't made so, and its structure may differ.", "known_errors": {"levels": "A random sample of defects was repeated, across some tens of amorphous oxides of In or Sn with various other cations. At the same structures, 34 r²SCAN levels differed in VASP by 0.03 eV, and 70 formation energies by 0.05 (root mean squares; 2 and 4% of the gap). From each method's conduction edge, 136 levels lay on average 0.53 eV higher in r²SCAN than in the RPA with G₀W₀'s edge, and 0.38 higher in HSE06 (20 and 14% of G₀W₀'s gap). DD-PBE0's and HISS's differed from the RPA's by 2 and 4% of it (root mean squares), though their gaps are 19 and 23% wider. None of those was a one-electron level, or that of a hydroxyl's own search. The following tests are of the same methods in amorphous In–Ga–Zn oxides, and not in this film. At 34 sites r²SCAN's search was repeated with twice the effort and another seed. Of their 60 forms, 49 kept their energy within 0.05 eV. Seven came out lower, by up to 0.4 eV (about 30% of r²SCAN's gap), and four higher, by up to 0.75. Forms in five compositions were relaxed again in cells eight times as large, in r²SCAN at the lower cutoff and with no new search. Some bare vacancies then gave their electrons to the band, and fell by 0.4 to 1.5 eV (30% of r²SCAN's gap or more), so the small cell can hold forms that a film wouldn't. They were all three neutral ones whose filled level lay within 0.3 eV of the conduction edge, three of 13 from there to 0.7, and seven of nine at +1 within 0.6, but none of 13 deeper forms. With electrons kept at the defect, 39 levels moved by 0.05 eV (root mean square; 4% of that gap), and 81 formation energies by 0.06, but 20 others, in which more than five atoms move over 0.5 Å, by 0.18 (15%). Where the ionised vacancy barely stays at its site, how far it settles depends on the search. ", "hops": "A random sample of defects was repeated, across some tens of amorphous oxides of In or Sn with various other cations. At the same structures, 55 r²SCAN barriers differed in VASP by 0.04 eV (root mean square; 5% of their mean). Against the RPA at the same structures, 227 barriers differed by 14% of their mean in r²SCAN, 8% in HSE06, 7% in DD-PBE0 and 18% in HISS (root mean squares). On average r²SCAN's were 7% lower, and HISS's 7% higher. The following tests are of the same methods in amorphous In–Ga–Zn oxides, and not in this film. At 34 sites r²SCAN's search was repeated with twice the effort and another seed. Of their 50 lowest barriers, 37 stayed within 0.05 eV. The rest moved by a median of 24%, and three several-fold, mostly as the defect began in another form. At the full cutoff and with opposite finite differences, 12 hops' r²SCAN prefactors moved by 0.08 of a decade (root mean square; 20%), but the harmonic approximation itself wasn't tested. Converged again in cells eight times as large, in r²SCAN at the lower cutoff, 61 barriers moved by 0.10 eV (root mean square; 12% of their mean), and most where the defect rearranges the film widely. Nine more had saddles whose filled level lay over r²SCAN's conduction edge or within 0.3 eV of it, and at least four of those ionised. Even with their electrons kept at the defect, the nine fell by 25% on average (17% in HSE06 at those structures), and two by over 75%. "}, "lab_check": {"levels": "Nothing that this method gives for defects in this film has been checked against measurements. Against six measured amorphous oxides with Sn or Mg, HSE06's gaps were on average 31% too narrow, and HISS's and DD-PBE0's 12 and 15% off (root mean squares). What follows is of the same method in oxides of In, Ga and Zn alone. We found no measured thermodynamic level or formation energy of this defect in an amorphous film, so those and their trends with composition are unchecked. In crystalline ZnO, each method makes the vacancy deep, with no stable +1 charge, as is observed. Its filled level's depth there was 32% (1.0 eV) less than its absorption peak's energy in HSE06, which misses our bar of 0.8 eV, and 9 to 11% less in DD-PBE0 and HISS. With no bar set, 53 neutral vacancies' filled levels in amorphous InGaZnO₄ were compared with the mean optical depths of states in two sorts of transistor, which were put down to vacancies only by comparison with DFT. On average HSE06's were 17 and 31% too shallow, DD-PBE0's 36 and 13% too deep, and HISS's within 15%. HSE06's gap of amorphous InGaZnO₄ is 21% under measured ones, and DD-PBE0's and HISS's are 8 to 9% over.", "hops": "Nothing that this method gives for defects in this film has been checked against measurements. Against six measured amorphous oxides with Sn or Mg, HSE06's gaps were on average 31% too narrow, and HISS's and DD-PBE0's 12 and 15% off (root mean squares). What follows is of the same method in oxides of In, Ga and Zn alone. We found no measured barrier or rate that is known to be this defect's, so these values are unchecked. Models of films' anneals and transistors' drift that were built on like calculations have missed their tests against measurements."}, "density_g/cm³": 5.73, "sites": "12 in 6 cells, each chosen at random, apart from its cell's others", "of_which_are_in_a_lower_form_of_their_cell,_to_which_the_defect_led,_and_needn't_be_typical": 2, "mean_gap_eV": {"r²SCAN": 1.66, "HSE06": 2.66, "DD-PBE0": 3.69, "HISS": 3.6, "HSE06, relaxed": 2.71}, "sites_that_trap_no_further_electrons_in_r²SCAN,_which_alone_searched_them": 2, "other_sites_by_their_stable_charge_at_the_conduction_edge,_before_any_hop": {"r²SCAN": {"+2": 9, "0": 1}, "HSE06": {"+2": 6, "0": 4}, "DD-PBE0": {"0": 7, "+2": 3}, "HISS": {"0": 6, "+2": 4}, "HSE06, relaxed": {"0": 5, "+2": 5}}, "sites_whose_lowest_way_out_found_in_r²SCAN_is_to_ionise,_by_charge": {"0": 8}, "the level (+2/0) from the conduction edge, in eV": {"sites": 10, "mean": {"r²SCAN": 0.38, "HSE06": 0.23, "DD-PBE0": -0.18, "HISS": -0.04, "HSE06, relaxed": 0.19}, "standard_deviation": {"r²SCAN": 0.44, "HSE06": 0.43, "DD-PBE0": 0.44, "HISS": 0.45, "HSE06, relaxed": 0.42}, "least": {"r²SCAN": -0.22, "HSE06": -0.32, "DD-PBE0": -0.74, "HISS": -0.58, "HSE06, relaxed": -0.37}, "most": {"r²SCAN": 1.24, "HSE06": 1.11, "DD-PBE0": 0.72, "HISS": 0.9, "HSE06, relaxed": 1.05}, "note": "It leaves out the 2 at which r²SCAN traps nothing, and so is probably too deep for the film as a whole. At 3 of those 10 sites it rests on a form that is shallow in r²SCAN, with a filled level over the conduction edge or within 0.3 eV of it, and half or more of such forms ionised in a larger cell of an In–Ga–Zn oxide."}, "the level (+2/0) from the conduction edge once each charge has made the most downhill of its lowest few hops, if any, in eV": {"sites": 10, "mean": {"r²SCAN": 0.46, "HSE06": 0.3, "DD-PBE0": -0.12, "HISS": 0.03, "HSE06, relaxed": 0.26}, "standard_deviation": {"r²SCAN": 0.23, "HSE06": 0.22, "DD-PBE0": 0.23, "HISS": 0.24, "HSE06, relaxed": 0.22}, "least": {"r²SCAN": 0.21, "HSE06": 0.02, "DD-PBE0": -0.42, "HISS": -0.34, "HSE06, relaxed": 0.0}, "most": {"r²SCAN": 0.9, "HSE06": 0.73, "DD-PBE0": 0.32, "HISS": 0.46, "HSE06, relaxed": 0.68}, "note": "It leaves out the 2 at which r²SCAN traps nothing, and so is probably too deep for the film as a whole. At 3 of those 10 sites it rests on a form that is shallow in r²SCAN, with a filled level over the conduction edge or within 0.3 eV of it, and half or more of such forms ionised in a larger cell of an In–Ga–Zn oxide."}, "the level (+2/0) from the conduction edge with both charges at the chosen site, before any settling elsewhere, in eV": {"sites": 10, "mean": {"r²SCAN": 0.03, "HSE06": -0.12, "DD-PBE0": -0.54, "HISS": -0.4, "HSE06, relaxed": -0.15}, "standard_deviation": {"r²SCAN": 0.26, "HSE06": 0.27, "DD-PBE0": 0.28, "HISS": 0.31, "HSE06, relaxed": 0.26}, "least": {"r²SCAN": -0.48, "HSE06": -0.72, "DD-PBE0": -1.17, "HISS": -1.13, "HSE06, relaxed": -0.75}, "most": {"r²SCAN": 0.5, "HSE06": 0.34, "DD-PBE0": -0.07, "HISS": 0.11, "HSE06, relaxed": 0.29}, "note": "It leaves out the 2 at which r²SCAN traps nothing, and so is probably too deep for the film as a whole. At 3 of those 10 sites it rests on a form that is shallow in r²SCAN, with a filled level over the conduction edge or within 0.3 eV of it, and half or more of such forms ionised in a larger cell of an In–Ga–Zn oxide."}, "the formation energy at charge +2, in eV": {"sites": 12, "mean": {"r²SCAN": 3.04, "HSE06": 3.11, "DD-PBE0": 4.02, "HISS": 4.13, "HSE06, relaxed": 3.18}, "standard_deviation": {"r²SCAN": 0.72, "HSE06": 0.68, "DD-PBE0": 0.67, "HISS": 0.67, "HSE06, relaxed": 0.66}, "least": {"r²SCAN": 2.15, "HSE06": 2.23, "DD-PBE0": 3.13, "HISS": 3.23, "HSE06, relaxed": 2.33}, "most": {"r²SCAN": 4.35, "HSE06": 4.3, "DD-PBE0": 5.19, "HISS": 5.21, "HSE06, relaxed": 4.35}, "HSE06's_mean_by_the_metals": {"In2Al": "3.05 at 3 sites", "In3": "2.81 at 3 sites", "In4": "3.57 at 4 sites"}}, "the formation energy at charge 0, in eV": {"sites": 10, "mean": {"r²SCAN": 3.9, "HSE06": 3.64, "DD-PBE0": 3.72, "HISS": 4.11, "HSE06, relaxed": 3.63}, "standard_deviation": {"r²SCAN": 0.52, "HSE06": 0.54, "DD-PBE0": 0.56, "HISS": 0.62, "HSE06, relaxed": 0.54}, "least": {"r²SCAN": 3.08, "HSE06": 2.78, "DD-PBE0": 2.85, "HISS": 3.17, "HSE06, relaxed": 2.78}, "most": {"r²SCAN": 4.83, "HSE06": 4.57, "DD-PBE0": 4.69, "HISS": 5.18, "HSE06, relaxed": 4.58}, "note": "At 3 of those 10 sites it rests on a form that is shallow in r²SCAN, with a filled level over the conduction edge or within 0.3 eV of it, and half or more of such forms ionised in a larger cell of an In–Ga–Zn oxide."}, "the trapped electrons' Kohn–Sham level, where it's the highest filled one, at charge 0, from the conduction edge, in eV": {"sites": 10, "mean": {"r²SCAN": -0.58, "HSE06": -1.06, "DD-PBE0": -1.93, "HISS": -1.48, "HSE06, relaxed": -1.23}, "standard_deviation": {"r²SCAN": 0.29, "HSE06": 0.36, "DD-PBE0": 0.4, "HISS": 0.45, "HSE06, relaxed": 0.37}, "least": {"r²SCAN": -1.02, "HSE06": -1.53, "DD-PBE0": -2.43, "HISS": -2.05, "HSE06, relaxed": -2.04}, "most": {"r²SCAN": -0.19, "HSE06": -0.55, "DD-PBE0": -1.36, "HISS": -0.84, "HSE06, relaxed": -0.83}, "note": "It leaves out any site whose level is buried in the valence band in one of these methods, and so may be too shallow. At 3 of those 10 sites it rests on a form that is shallow in r²SCAN, with a filled level over the conduction edge or within 0.3 eV of it, and half or more of such forms ionised in a larger cell of an In–Ga–Zn oxide."}, "the barrier of the lowest hop found at charge +2 (the vacancy moves), in eV": {"sites": 12, "mean": {"r²SCAN": 0.57, "HSE06": 0.59, "DD-PBE0": 0.6, "HISS": 0.63, "HSE06, relaxed": 0.59}, "standard_deviation": {"r²SCAN": 0.27, "HSE06": 0.3, "DD-PBE0": 0.32, "HISS": 0.39, "HSE06, relaxed": 0.29}, "least": {"r²SCAN": 0.27, "HSE06": 0.22, "DD-PBE0": 0.2, "HISS": 0.11, "HSE06, relaxed": 0.23}, "most": {"r²SCAN": 1.06, "HSE06": 1.08, "DD-PBE0": 1.12, "HISS": 1.25, "HSE06, relaxed": 1.05}, "HSE06's_mean_by_the_metals": {"In2Al": "0.70 at 3 sites", "In3": "0.59 at 3 sites"}}, "log10 of the rate per second of the lowest hop found at charge +2 (the vacancy moves), at 100 °C": {"sites": 12, "mean": {"r²SCAN": 5.4, "HSE06": 5.2, "DD-PBE0": 5.0, "HISS": 4.6, "HSE06, relaxed": 5.3}, "standard_deviation": {"r²SCAN": 3.4, "HSE06": 3.4, "DD-PBE0": 3.6, "HISS": 4.3, "HSE06, relaxed": 3.3}}, "log10 of the rate per second of the lowest hop found at charge +2 (the vacancy moves), at 250 °C": {"sites": 12, "mean": {"r²SCAN": 7.6, "HSE06": 7.5, "DD-PBE0": 7.4, "HISS": 7.1, "HSE06, relaxed": 7.5}, "standard_deviation": {"r²SCAN": 2.4, "HSE06": 2.3, "DD-PBE0": 2.4, "HISS": 2.9, "HSE06, relaxed": 2.3}}, "log10 of the rate per second of the lowest hop found at charge +2 (the vacancy moves), at 400 °C": {"sites": 12, "mean": {"r²SCAN": 8.9, "HSE06": 8.7, "DD-PBE0": 8.7, "HISS": 8.4, "HSE06, relaxed": 8.8}, "standard_deviation": {"r²SCAN": 1.9, "HSE06": 1.8, "DD-PBE0": 1.8, "HISS": 2.1, "HSE06, relaxed": 1.7}, "note": "At 1 of the 12 sites the hop is too fast for the theory in some method, and the mean takes its formula's rate all the same, up to kT/h."}, "the barrier of the lowest hop found at charge 0 (the vacancy moves), in eV": {"sites": 7, "mean": {"DD-PBE0": 1.6}, "standard_deviation": {"DD-PBE0": 1.08}, "least": {"DD-PBE0": 0.72}, "most": {"DD-PBE0": 3.61}, "note": "In r²SCAN the defect would probably ionise first at 5 of them, and the hop is shallow at 7 of them, where a larger cell would probably lower its barrier."}, "log10 of the rate per second of the lowest hop found at charge 0 (the vacancy moves), at 100 °C": {"sites": 7, "mean": {"DD-PBE0": -7.9}, "standard_deviation": {"DD-PBE0": 14.0}}, "log10 of the rate per second of the lowest hop found at charge 0 (the vacancy moves), at 250 °C": {"sites": 7, "mean": {"DD-PBE0": -1.8}, "standard_deviation": {"DD-PBE0": 9.9}}, "log10 of the rate per second of the lowest hop found at charge 0 (the vacancy moves), at 400 °C": {"sites": 7, "mean": {"DD-PBE0": 1.6}, "standard_deviation": {"DD-PBE0": 7.6}}}